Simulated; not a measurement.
{"formula": "NaBS2O8", "space_group": "P2/c", "property": "point defect", "of": {"defect": "interstitial O"}, "method": {"name": "r²SCAN supercell at one k-point, searched from several starting structures in PBEsol, corrected for its size, and set against HSE06's band edges", "program": "VASP 6.6.1, with our DFT code for the band edges and the permittivity, and pydefect 0.10.1 for the correction"}, "notes": ["Charges from +2 to −2 were calculated, in a supercell of 96 atoms whose images lie 11.0 Å apart. There, at one mean-value k-point, away from Γ, VASP relaxed 17 defect structures with PBEsol, and then, with r²SCAN, the best at each charge that the defect held. A relaxation stops, often at its first step in the second functional, once it is predicted to gain under 4 meV more in the first or 8 meV in the second, and that gain is counted. One that runs out of steps may have up to 50 meV left. The size correction (after Kumagai and Oba) uses a static permittivity of 3.4 to 5.9 by axis.", "Each charge's spin was chosen at a k-point that splits degenerate levels, and in PBEsol unless another came close there, so a higher one may be the true one. Only its likeliest places were calculated, so a lower one may have been missed. Only the nearest neighbours are listed, so longer bonds may be left out.", "The remaining notes are on the crystal's structure and ground state.", "The gap in r²SCAN is typically 20 to 30% too narrow, by our tests."], "caution": "Some of these results are doubtful; see the notes after them.", "structure": {"cell": {"a": 5.513, "b": 7.535, "c": 7.77, "beta": 108.78}, "sites": [["Na", "2e", 0, 0.066, 0.25], ["B", "2f", 0.5, 0.5457, 0.25], ["S", "4g", 0.3685, 0.2746, 0.0051], ["O", "4g", 0.1628, 0.1535, 0.9927], ["O", "4g", 0.3224, 0.4422, 0.1038], ["O", "4g", 0.3257, 0.3406, 0.8111], ["O", "4g", 0.3747, 0.2121, 0.4131]], "relaxed_in": "r²SCAN", "starting_structure": "a calculated one from the Materials Project"}, "values": {"stable_charges": null, "transition_levels": null, "formation_energy_with_fermi_level_at_valence_band_top_eV": null, "formation_energy_with_fermi_level_in_mid_gap_eV": null}, "ground_state": {"method": "r²SCAN", "program": "our DFT code", "energy_above_hull_meV_per_atom": 0, "magnetic_order": "none"}, "notes_on_the_results": {"notes": ["The band edges are HSE06's, by our DFT code, 8.2 eV apart. Aligned by the mean electrostatic potential, HSE06's valence-band top lies 0.87 eV below r²SCAN's, and its conduction-band bottom 0.36 eV above r²SCAN's, whose gap is 7.01 eV with the supercell's settings. Unless it is said below, a deep level stays put while those edges move, so its depth changes by that edge's shift.", "The defect's levels aren't settled, since at a charge of +2 a run didn't finish or didn't settle.", "The study goes on without counting those runs of the defect, so none of the numbers below is settled. As the Fermi level rises through the gap, the defect's charge goes from +1 to −1, then −2. (+1/−1) lies 2.08 eV above the valence-band top and 6.16 eV below the conduction-band bottom. It takes more than one electron at once (negative U), and there the charge 0 lies 0.29 eV higher. (−1/−2) lies 4.00 eV above the valence-band top and 4.24 eV below the conduction-band bottom.", "At a charge of −2, it has 1 S at 1.45 Å, and one Na atom has moved 1.7 Å off its site. At a charge of −1, with one unpaired electron and 75% of the atoms' spin on one O, it has 1 S at 1.43 Å, and one Na atom has moved 1.2 Å towards it. At a charge of +1, with one unpaired electron and 70% of the atoms' spin on one O, it has 1 O at 1.33 Å.", "Formation energy, not settled: 1.88 eV with the Fermi level in mid-gap (1.96 eV at the valence-band top and −6.36 eV at the conduction-band bottom), under the conditions of growth that favour the defect most, with a chemical potential, counted from the element at 0 K, of −1.10 eV for O, in equilibrium with O₂ gas at 1000 K and 1 bar. Under the conditions that favour it least, it costs 0.63 eV more. Where the energy is below zero, the defect would form until it had moved the Fermi level.", "At a charge of −1 the defect can capture an electron from the conduction-band bottom, which frees 4.24 eV. Its luminescence isn't settled, since its levels aren't, so these numbers are only for information. The atoms then move, by 5.8 amu^½ Å in mass-weighted distance, and give 1.98 eV to phonons, so the emission peaks at 2.26 eV. Of that relaxation, 0.45 eV is the correction for the cell's size, mostly for the ions' polarisation beyond it. The motion and its forces are only those within the cell. By the forces that set off that motion, the phonons' mean energy is 99 meV, and so the Huang–Rhys factor is 20. That makes the band 1.04 eV wide at half its height in the cold, and 1.07 eV at 300 K. The two states' parabolas cross 0.64 eV up, which is the classical barrier to capture without light. Any error in HSE06's gap passes into these energies.", "At a charge of +2 at least one starting structure didn't settle, or rearranged the whole cell, and is left out."], "on_the_method": {"known_error": "This sort of defect wasn't checked systematically, but donors' levels deeper than 0.1 eV were 0.4 eV from measured ones on average, and anion vacancies' 0.6 eV; formation energies were 0.5 eV off for Schottky and Frenkel pairs, nearly all in halides, and a like calculation of neutral oxygen vacancies was 0.8 eV off."}}, "run_times": {"this_property": ["Our DFT code, r²SCAN single point (24 atoms, 36 k-points): 21 s on 4 vCPUs (Intel Xeon).", "Our DFT code, HSE06 single point (24 atoms, 20 k-points): 26 s on 16 vCPUs (AMD EPYC).", "Our DFT code, r²SCAN single point with band energies (24 atoms, 72 k-points, bands at 4 k-points): 4 s on 16 vCPUs (AMD EPYC).", "Our DFT code, r²SCAN DFPT Γ-point phonons, permittivity and Born charges with their ground state (24 atoms, 36 k-points, further k-points of its own for the field's response): 44 s on 16 vCPUs (AMD EPYC).", "pydefect, finite-size charge corrections, 17 runs: 2 to 4 s each on 4 vCPUs (Intel Xeon), summing to 53 s.", "Its runs, timed or not, include those on the perfect crystal, and any on an element, but not those behind its hull of competing phases."]}}